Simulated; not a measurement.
{"material": "amorphous Ni₈₂P₁₃Al₅", "nominal_atomic_percent": {"Al": 5.0, "Ni": 82.0, "P": 13.0}, "how_its_cells_were_made": "The learned potential PET-MAD-S 1.6 cooled 6 melts of about 100 atoms (starting temperature 1500 to 1700 K) at 17 to 19 K/ps, with its pressure corrected to DFT's, to 45% of their starting temperature, and then to 300 K in a few ps. VASP, in r²SCAN at one k-point, with collinear spin from a ferromagnetic start, then relaxed each glass's atoms and volume at 0 K. So fast a quench leaves more disorder than a real glass has, and the composition may really crystallise or unmix.", "cell": "Number 3 of 6. One cell's values scatter about the glass's.", "atoms_in_the_cell": {"Al": 5, "Ni": 82, "P": 13}, "structure": {"method": "A learned potential's quench, relaxed in r²SCAN by VASP.", "cubic_cell_side_angstrom": 10.282, "positions_angstrom": {"Al": [[2.23, 7.87, 7.21], [9.72, 4.64, 5.85], [9.98, 2.43, 10.28], [2.4, 1.09, 3.51], [3.56, 7.62, 1.12]], "Ni": [[1.5, 6.19, 5.7], [9.76, 6.89, 4.77], [9.8, 7.32, 2.22], [5.71, 2.2, 8.1], [4.99, 3.86, 1.69], [8.57, 8.74, 9.95], [0.86, 4.46, 9.71], [7.06, 4.96, 2.45], [8.1, 6.24, 6.73], [3.82, 2.65, 9.89], [5.2, 5.0, 3.95], [1.09, 9.5, 2.9], [0.42, 0.47, 5.04], [3.44, 5.67, 7.16], [1.9, 1.96, 1.09], [4.65, 7.91, 6.97], [0.85, 5.07, 3.69], [2.93, 4.54, 4.91], [1.37, 8.58, 5.09], [10.13, 1.28, 2.53], [1.38, 5.75, 1.43], [5.13, 4.02, 6.17], [0.89, 2.85, 4.44], [0.49, 3.51, 1.99], [5.78, 10.15, 6.51], [0.56, 8.48, 8.84], [8.5, 0.65, 0.56], [9.45, 0.57, 8.29], [7.82, 2.54, 9.34], [7.04, 0.19, 8.95], [6.77, 9.31, 4.13], [3.08, 8.91, 9.25], [8.98, 3.38, 3.55], [0.63, 0.14, 10.23], [3.48, 5.78, 2.68], [3.82, 0.61, 7.9], [4.99, 0.58, 4.12], [1.28, 8.19, 0.83], [7.66, 7.11, 3.49], [1.71, 7.2, 3.27], [6.16, 6.85, 5.36], [9.23, 9.22, 3.87], [9.84, 8.56, 6.68], [9.17, 4.86, 1.1], [8.23, 0.04, 5.93], [6.9, 4.46, 0.12], [6.44, 2.87, 3.35], [0.34, 6.06, 7.74], [2.88, 9.99, 1.34], [7.57, 9.03, 1.93], [3.29, 8.91, 3.46], [3.26, 9.84, 5.78], [4.89, 0.43, 10.19], [6.49, 1.0, 1.79], [4.22, 1.64, 2.02], [6.62, 2.09, 5.54], [3.64, 6.88, 4.89], [4.5, 6.91, 9.16], [2.57, 1.89, 5.82], [8.75, 5.0, 9.0], [7.4, 3.91, 7.23], [9.71, 3.18, 7.9], [7.34, 8.49, 7.56], [1.62, 2.27, 8.67], [6.88, 6.48, 9.0], [3.34, 4.99, 0.4], [2.11, 6.6, 9.38], [1.44, 10.25, 7.45], [8.01, 1.1, 3.64], [5.43, 6.12, 0.97], [2.7, 3.58, 2.64], [6.03, 8.42, 0.15], [5.06, 4.52, 8.82], [7.71, 6.79, 0.97], [1.58, 3.98, 6.85], [10.03, 6.65, 10.17], [4.26, 2.78, 4.22], [9.04, 2.31, 5.64], [8.04, 2.76, 1.52], [5.34, 7.35, 3.02], [5.11, 9.49, 2.06], [7.4, 4.64, 4.9]], "P": [[5.77, 5.84, 7.23], [4.88, 8.7, 4.9], [2.79, 4.26, 8.7], [5.94, 2.44, 0.19], [7.76, 1.65, 7.37], [5.28, 9.22, 8.55], [9.03, 5.48, 3.23], [0.63, 1.86, 6.7], [2.67, 0.71, 9.72], [4.62, 1.75, 6.19], [8.06, 8.13, 5.45], [9.69, 9.47, 1.58], [8.97, 7.29, 8.42]]}}, "density": {"method": "The volume that VASP's r²SCAN gave after the learned potential's quench.", "known_error": "Against 31 measured amorphous metals it was 3% high on average, and its root-mean-square error in a change was 9%.", "g_per_cm3": 8.17}}